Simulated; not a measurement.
{"formula": "Sc3Cu2Zn7", "space_group": "R-3m", "property": "Bader charges", "method": {"name": "r²SCAN, with Bader's analysis of the density", "program": "our DFT code", "known_error": "In our tests on over 100 crystals, our DFT code's and VASP's mean charges of an element differed by 0.01 e in the median, and by about 0.3 e at most, in perchlorates, where our DFT code's match a calculation with all the electrons."}, "notes": ["Sites are numbered by element in the order of the structure's list, and are given only where an element's atoms differ by 0.05 e or more.", "A Bader charge is not an oxidation state: in a salt it's usually smaller, and in an alloy it also counts how the atoms share the space.", "Our own script averages the atoms' charges, and gives any maximum of the density on a bond between two like atoms of a non-metal or metalloid to those atoms.", "Electrons between the atoms, as in an electride, count as an atom's unless the density has a maximum there."], "values": {"mean_charges_e": {"Sc": 1.51, "Cu": -0.45, "Zn": -0.52}, "charges_of_unlike_sites_e": {"Sc1": 1.6, "Sc2": 1.47, "Zn1": -0.75, "Zn2": -0.48}, "mean_basin_volumes_Å3": {"Sc": 12.4, "Cu": 15.3, "Zn": 17.1}}, "structure": {"cell": {"a": 5.131, "c": 24.672}, "sites": [["Sc", "3a", 0, 0, 0], ["Sc", "6c", 0, 0, 0.1421], ["Cu", "6c", 0, 0, 0.3343], ["Zn", "3b", 0, 0, 0.5], ["Zn", "18h", 0.1642, 0.8358, 0.2517]], "relaxed_in": "r²SCAN", "starting_structure": "a calculated one from the Alexandria database"}, "ground_state": {"method": "r²SCAN", "program": "our DFT code", "energy_above_hull_meV_per_atom": 24, "magnetic_order": "none"}, "run_times": {"this_property": ["Our DFT code, r²SCAN single point with Bader charges (12 atoms, 500 k-points): 35 s on 4 vCPUs (AMD EPYC)."]}}